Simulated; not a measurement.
{"property": "XPS core-level shifts at a defect", "host": "β-Ga₂O₃", "formula": "Ga2O3", "space_group": "C2/m", "defect": "Sc on a site of Ga", "symbol": "Sc_Ga(0)", "charge": 0, "series": ["Core-level shifts of the host's atoms around a guest on a site of Ga in β-Ga₂O₃"], "method": "Every value is calculated by DFT, and not measured, in the plane-wave PAW program VASP 6.6.1. The cell has 170 sites, on a lattice from r²SCAN in our DFT code, with one mean-value k-point, a cutoff of 410 eV, a finer grid for the density than usual and the PAW files Ga_d_GW, O and Sc_sv. The start is the lowest state of this charge in an earlier search of many sites, shapes and spins, in r²SCAN and HSE06. Its relaxation is in the meta-GGA r²SCAN, as a closed shell. That state's bonds, charges and core levels are used to choose at most three atoms, within 5.5 Å of the defect. On that structure, r²SCAN, the screened hybrid HSE06 and the GGA PBEsol give each one's binding energy as the difference of two total energies (ΔSCF), without and with a whole core hole. Its electron leaves the cell, the valence electrons relax, and the atoms and the other core electrons are held. The hole has no spin, and there is no spin–orbit coupling. Such an energy holds a constant of the PAW file, so only its shift is given, from a reference in the same supercell. Our own code aligns each cell with the perfect one by its far atoms' core levels, and takes out the potential of a charged defect's images, as Kumagai and Oba's point charges (Phys. Rev. B 89, 195205) in the crystal's calculated static permittivity. Bader charges are from critic2, with the smooth valence density summed in the whole density's basins, so they can differ from all-electron ones. The warm-ups start from neutral atoms' density, which in a charged cell draws a harmless warning from VASP's mixer (BRMIX).", "definitions": "A positive shift is to a higher binding energy. It's that between two peaks of one sample, with one Fermi level, in the limit of few defects. A defect that moves the Fermi level also moves all the peaks together, which isn't counted. A charged defect's own potential is counted, with no screening by free carriers or by a nearby defect of the other sign. The initial-state part is from the Kohn–Sham core level in the ground state, and the screening part is the rest, which is negative where the electrons screen the hole better than at the reference. The final state is the one that an SCF with a closed shell reached, and there are no satellites, widths or intensities. Few atoms lie beside a dilute defect, so a shift doesn't show that its peak could be seen. A small v is a vacancy.", "lab_check": "This method missed its lab check, whose mark was a mean miss of 25%. On 36 shifts of a host's atom with one or two known bonds changed, r²SCAN's mean miss was 0.63 eV, or 56% of the measured shifts' mean size (59% in HSE06 and 52% in PBEsol). Of the 34 that were measured at 0.3 eV or more, it gave 33 the right sign and 1 almost no shift, but it gave the smaller shift of Si–H in silicon the wrong sign. All are lines of O, C, Si, Ge or As, so no metal's line was checked, and none was measured at a lone defect in a bulk crystal. They are of the same bond at a surface, at an interface or in a film, where its strain, screening and charge differ. Our shift was too large in 13 of the 14 where our defect was charged (mostly O–H), and too small in 15 of the 22 where it was neutral. On 6 shifts between two forms of a guest, mostly in heavily doped or implanted samples, r²SCAN's mean miss was 2.55 eV (89%), with every sign right. Most of that miss is from two shifts in SiO₂ between forms of opposite charge, which it made about 2.5 times too large.", "known_error": "In our tests in r²SCAN, a cell about twice as large moved 35 shifts at 16 charged defects by a mean 0.02 eV (1.5% of their mean size) and at most 0.08, and 12 shifts at 6 neutral ones by a mean 0.04 eV (6%) and at most 0.15, at a deep defect in silicon. A cutoff of 600 eV with harder PAW files for the light elements moved 20 shifts by a mean 0.01 eV (0.7%). Like atoms' core levels in the perfect cells differ by up to 0.04 eV, and mostly by under 0.01, so a shift of under 0.1 eV means little. Searching 47 defects again, with three times the random moves, found a state that was over 0.1 eV lower at 5 of their 154 stable charges (3%), all in oxides.", "notes": ["Sc's own line isn't given, as this defect is the reference for Sc's other forms in this crystal."], "lines": [{"line": "O 1s", "atom": "O5", "which": "the O whose bonds the defect changes most, or one of several such, which is on or near a site of its own, 2.1 Å from the nearest part of the defect", "neighbours_in_r²SCAN": "3 Ga at 1.86 to 2.07 Å and 1 Sc at 2.13 Å", "Bader_charge_in_r²SCAN_e": -1.33, "against": "the line of O on the same kind of site in the perfect crystal", "shift_eV": {"r²SCAN": -0.18, "HSE06": -0.16, "PBEsol": -0.19}, "shift_from_the_mean_line_of_all_its_sites_eV": {"r²SCAN": -0.08, "HSE06": -0.06, "PBEsol": -0.08}, "agreement_between_methods": "The three methods agree on the sign. They span 0.03 eV, or 17% of their mean size.", "parts_in_r²SCAN_eV": {"initial_state": -0.23, "screening": 0.05}, "alignment_and_images_included_in_r²SCAN_eV": 0.01, "reference_sites_in_r²SCAN": [{"is_this_atom's": true, "share": 0.33, "neighbours": "4 Ga at 1.87 to 2.08 Å", "Bader_charge_e": -1.31, "shift_from_the_mean_eV": 0.1}, {"share": 0.33, "neighbours": "3 Ga at 1.84 to 1.94 Å", "Bader_charge_e": -1.3, "shift_from_the_mean_eV": 0.12}, {"share": 0.33, "neighbours": "3 Ga at 1.84 to 1.94 Å", "Bader_charge_e": -1.3, "shift_from_the_mean_eV": -0.22}]}, {"line": "Ga 2p", "atom": "Ga18", "which": "of the Ga at and around the defect, the one with the largest initial-state shift, which is on or near a site of its own, 4.6 Å from the nearest part of the defect", "neighbours_in_r²SCAN": "6 O at 1.95 to 2.07 Å", "Bader_charge_in_r²SCAN_e": 2.0, "against": "the line of Ga on the same kind of site in the perfect crystal", "shift_eV": {"r²SCAN": 0.03, "HSE06": 0.03, "PBEsol": 0.03}, "shift_from_the_mean_line_of_all_its_sites_eV": {"r²SCAN": -0.01, "HSE06": -0.01, "PBEsol": -0.03}, "agreement_between_methods": "The three methods agree that it's within 0.1 eV of zero. They span 0.00 eV.", "parts_in_r²SCAN_eV": {"initial_state": 0.04, "screening": -0.01}, "alignment_and_images_included_in_r²SCAN_eV": 0.01, "reference_sites_in_r²SCAN": [{"share": 0.5, "neighbours": "4 O at 1.84 to 1.87 Å", "Bader_charge_e": 1.91, "shift_from_the_mean_eV": 0.04}, {"is_this_atom's": true, "share": 0.5, "neighbours": "6 O at 1.94 to 2.08 Å", "Bader_charge_e": 2.0, "shift_from_the_mean_eV": -0.04}]}], "structure_in_r²SCAN": {"shape": "One Sc lies on a 6-fold site of Ga, with 6 O at 2.03 to 2.17 Å. The site of Ga that holds Sc is of kind 2 of 2, which has 6 O at 1.94 to 2.07 Å in the perfect crystal.", "largest_force_eV_per_Å": 0.02, "triplet_above_the_closed_shell_at_this_structure_and_k_point_eV": 3.66, "nearest_and_most_shifted_atoms": {"columns": "atom, x, y and z (Å from the defect's middle), Bader charge (e), and initial-state shift (eV; Ga 2p and O 1s) from its own site in the perfect crystal, or for one of the defect's own atoms from its reference", "rows": ["Sc1 0.000 0.000 0.000 +2.11 –", "O2 -2.002 0.000 -0.318 -1.31 -0.19", "O3 0.391 -1.619 -1.168 -1.31 -0.18", "O4 0.390 1.619 -1.169 -1.31 -0.18", "O5 1.980 0.001 0.774 -1.33 -0.23", "O6 -0.144 -1.585 1.481 -1.33 -0.18", "O7 -0.146 1.586 1.480 -1.33 -0.18", "Ga8 0.004 3.076 0.049 +2.00 -0.01", "Ga9 0.006 -3.076 0.051 +2.00 -0.02", "Ga10 1.746 1.529 2.147 +2.00 -0.02", "Ga11 1.748 -1.529 2.149 +2.00 -0.02", "Ga12 -0.111 -1.545 -2.926 +1.91 +0.01", "Ga13 -0.110 1.548 -2.927 +1.91 +0.01", "Ga14 3.280 0.001 -0.560 +1.90 -0.01", "O15 -1.093 0.001 -3.153 -1.30 +0.10", "Ga16 -2.951 -1.542 -0.590 +1.91 -0.02", "O17 -2.471 0.003 2.447 -1.30 +0.04", "Ga18 -3.004 0.000 -3.515 +2.00 +0.04"]}, "primitive_cell_Å": ["0.0000 3.0398 0.0000", "-1.3888 0.0000 5.6410", "6.1283 -1.5199 0.0022"], "supercell_matrix": [[-2, -2, -1], [-4, 1, 0], [1, -1, -2]], "nearest_image_Å": 12.6}, "run_times": ["r²SCAN relaxation in VASP, with core levels and a triplet's single point (170 atoms): 1,427 s on 16 vCPUs (Intel Xeon).", "r²SCAN relaxation of the perfect cell in VASP, with core levels (170 atoms): 1,010 s on 16 vCPUs (AMD EPYC).", "r²SCAN single point in VASP, and its Bader charges in critic2, 2 runs (170 atoms): 614 to 925 s each on 16 vCPUs (AMD EPYC).", "r²SCAN single points without a core hole and with each, in VASP, from a semilocal warm-up, 3 runs (170 atoms): 1,488 to 2,180 s each on 16 vCPUs (AMD EPYC).", "HSE06 single point without a core hole, in VASP, from a semilocal warm-up, 2 runs (170 atoms): 2,408 to 2,524 s each on 16 vCPUs (AMD EPYC).", "HSE06 single point with a core hole, in VASP, from a semilocal warm-up, 7 runs (170 atoms): 2,048 to 2,712 s each on 16 vCPUs (AMD EPYC, Intel Xeon).", "PBEsol single points without a core hole and with each, in VASP, from a semilocal warm-up, 3 runs (170 atoms): 679 to 851 s each on 16 vCPUs (AMD EPYC).", "PBEsol single point without a core hole, in VASP, from a semilocal warm-up (170 atoms): 371 s on 16 vCPUs (AMD EPYC)."]}